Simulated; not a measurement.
{"formula": "Ce5P4S", "space_group": "Immm", "property": "electric field gradients and quadrupole couplings", "method": {"name": "r²SCAN", "program": "dft", "known_error": "In our tests on 74 crystals, none a known magnet or with a U, 83 quadrupole couplings lay typically 10% from the measured ones, but small ones can be far off, and in four salts with nearly degenerate d orbitals Fe's Mössbauer splittings were mostly 1.6 to 3 times too large."}, "notes": ["The gradients are for atoms at rest. Vzz is the tensor's principal value of largest size. A coupling is the size of eQVzz/h, for the isotope's tabulated quadrupole moment Q (Stone, IAEA, INDC(NDS)-0833, 2021). A site's number counts its element's sites in the structure's order.", "Spin–orbit coupling is left out, which can move the gradients at and beside Ce. In our tests it moved some heavy elements' by next to nothing, and Bi's in Bi₂Se₃ by over half.", "The gradients are those of the magnetic state, whose order, uneven filling of the orbitals or slight distortion can give a site a gradient or an asymmetry that the structure's symmetry forbids. Where it makes a site's atoms differ, the largest is given. An NQR line leaves out the hyperfine field of that order, which would split it.", "The remaining notes are on the crystal's structure and ground state.", "r²SCAN leaves the 4f electron of trivalent Ce at the Fermi level, which can make an insulator a metal. A partly filled 4f shell has several states in r²SCAN, and a calculation can end in one that is up to 0.1 eV per atom above the lowest.", "r²SCAN can give a metal moments that are too large, or that the real one lacks, and can choose the wrong order."], "caution": "Some of these results are doubtful; see the notes after them.", "structure": {"cell": {"a": 4.188, "b": 5.917, "c": 20.939}, "sites": [["Ce", "2a", 0, 0, 0], ["Ce", "4i", 0, 0, 0.2001], ["Ce", "4i", 0, 0, 0.3978], ["P", "4j", 0.5, 0, 0.0989], ["P", "4j", 0.5, 0, 0.3006], ["S", "2d", 0.5, 0, 0.5]], "relaxed_in": "r²SCAN", "starting_structure": "a calculated one from the Alexandria database"}, "values": {"sites": {"Ce1": {"Vzz_1e21_V_per_m2": null}, "Ce2": {"Vzz_1e21_V_per_m2": null}, "Ce3": {"Vzz_1e21_V_per_m2": null}, "P1": {"Vzz_1e21_V_per_m2": null}, "P2": {"Vzz_1e21_V_per_m2": -0.23, "asymmetry": 0.66}, "S": {"Vzz_1e21_V_per_m2": 0.52, "asymmetry": 0.61, "Vzz_axis": "along a", "isotope": "33S", "quadrupole_coupling_size_MHz": 0.866, "highest_NQR_line_MHz": 0.459}}}, "ground_state": {"method": "r²SCAN", "program": "dft", "energy_above_hull_meV_per_atom": 3, "magnetic_order": "ferromagnetic", "kind_of_order_is_decided_in_this_method": false}, "notes_on_the_results": {"notes": ["In 10²¹ V/m², Vzz comes out as +9.41 (asymmetry 0.03) at Ce1, −0.86 (asymmetry 0.49) at Ce2 and −4.34 (asymmetry 0.16) at Ce3. That isn't given as a value, since the f shell may be partly filled, and this calculation can't be relied on for which of its orbitals are filled.", "In 10²¹ V/m², Vzz comes out as +0.15 (asymmetry 0.14) at P1. That isn't given as a value, since it changes much with the k-points.", "At S, a coarser mesh of k-points changes the gradient by 13%.", "By Löwdin's projections, S's p orbital along the axis of Vzz holds 1.57 electrons, and the two across it 1.57 each on average. These counts move charge from anions to cations, so they compare only between sites with like neighbours, and to about 0.03 electron. In our tests an imbalance of under 0.2 electron followed the gradient poorly.", "At P2, a coarser mesh of k-points may change the gradient by up to a quarter, or by 0.04 × 10²¹ V/m² where it is small.", "The remaining notes are on the crystal's structure and ground state.", "The magnetic order is undecided, since the lowest states are too close to rank with confidence.", "The magnetic order is in doubt, since the runs that ranked the orders may have filled the orbitals differently."]}, "run_times": {"this_property": ["r²SCAN single point with electric field gradients, 3 runs (10 atoms, spin-polarised): from 3.9 min (1,620 k-points) to 13 min (675 k-points) on 16 vCPUs, summing to 23 min.", "r²SCAN single point (10 atoms, 336 k-points, spin-polarised): 2.7 min on 16 vCPUs (Intel Xeon).", "Together these used 7.0 vCPU-hours."]}}